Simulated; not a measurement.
{"formula": "Na3V3O8", "space_group": "C2/m", "property": "band gap", "method": {"name": "HSE06, without phonons or spin–orbit coupling", "program": "dft", "known_error": "In our tests on seven magnetic oxides of Ti or V, HSE06's gap was 0.9 to 2.2 eV wider than the measured one."}, "notes": ["Whether the gap is direct is judged in the zone of the magnetic cell, which is twice as large as the crystal's primitive cell and folds its bands.", "Excitations within a partly filled d shell can absorb light far below this gap.", "The remaining notes are on the crystal's structure and ground state.", "r²SCAN+U can choose the wrong magnetic order, or give one to a crystal that really has none."], "caution": "The crystal's structure or ground state is in some doubt; see the notes after the results.", "structure": {"cell": {"a": 8.979, "b": 5.624, "c": 6.976, "beta": 91.68}, "sites": [["Na", "2a", 0, 0, 0], ["Na", "4i", 0.3129, 0, 0.7557], ["V", "2c", 0, 0, 0.5], ["V", "4i", 0.3502, 0, 0.2769], ["O", "4i", 0.2214, 0, 0.4487], ["O", "4i", 0.2601, 0, 0.0669], ["O", "8j", 0.0355, 0.2467, 0.7041]], "relaxed_in": "r²SCAN+U (U = 1 eV on V)", "starting_structure": "a calculated one from the Alexandria database"}, "values": {"band_gap_eV": 2.95, "gap_type": "indirect", "least_direct_gap_eV": 3.0, "sizes_of_the_largest_moments_within_atomic_spheres_μB": {"V": 1.52}}, "ground_state": {"method": "r²SCAN+U", "program": "dft", "energy_above_hull_meV_per_atom": 8, "band_gap_eV": 1.53, "magnetic_order": "antiferromagnetic"}, "notes_on_the_results": {"notes": ["The remaining notes are on the crystal's structure and ground state.", "Another structure of this formula, one built by analogy with a form of Na₃VP₂O₈, in space group C2/c, lies 5 meV per atom below the crystal."]}, "run_times": {"this_property": ["HSE06 single point with band energies (28 atoms, 24 k-points, bands at 5 k-points, spin-polarised): 2.7 min on 16 vCPUs (Intel Xeon)."]}}